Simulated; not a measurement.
{"formula": "CrP2", "space_group": "C2/m", "property": "Seebeck coefficient against doping and temperature", "of": {"carriers": "holes"}, "method": {"name": "Boltzmann equation at a constant relaxation time, on HSE06's bands with spin–orbit coupling, as our own script fitted them to its levels and r²SCAN's", "program": "The DFT code and BoltzTraP2 26.3.1", "known_error": "In our tests on five undoped semimetals at 300 K, it had the wrong sign in two, and missed the measured coefficients by 8 to 79 μV/K, while it gave another, Fe₂VAl, a false gap of about 1 eV. In later tests with the DFT code on ScAs and WSi₂, whose bands overlap by over 1 eV, it had the right signs, and missed their small coefficients by up to 7 μV/K. Our only test on a doped crystal whose bands overlap by over 0.1 eV in r²SCAN was Cu₃SbSe₄, which is really a semiconductor, and there it missed measured coefficients by up to 370 μV/K."}, "notes": ["Each mass is that of one parabolic band with as many holes and the same conductivity or Seebeck coefficient. Those are of the holes alone, and count the undoped crystal's own among them.", "The values without an axis are for grains of all orientations side by side. In so low a symmetry the axes are the conductivity's principal ones, which are found anew at each doping and temperature.", "While one sign of carrier conducts, the coefficient depends on how the relaxation time changes with energy, and not on its length. The second set of values has scattering in proportion to the density of states, which in doped crystals missed measurements by more, nearly always falling short, and sometimes had the wrong sign. Among undoped semimetals it had the measured sign in CoSi, NbP, NbAs, TaAs and ScAs, but on r²SCAN's bands not in Fe₂VAl.", "Doping only moves the Fermi level in the static crystal's bands, which is crude at 10²¹ per cm³. Phonon drag and polarons are left out, and whether the crystal can be so doped or so heated isn't calculated.", "The remaining notes are on the crystal's structure and ground state.", "The measured crystal that matches it was made under high pressure, and may be only metastable at normal pressure.", "A real form can lie above another if it is made at high pressure or temperature. DFT can also misrank two forms, as r²SCAN puts rutile above anatase, and hcp Co above bcc.", "r²SCAN puts the magnetic metals Cr, Fe and Co too low in energy beside many of their compounds, so one that has been made can seem unstable, most of all where that element is among its competing phases."], "caution": "Some of these results are doubtful; see the notes after them.", "values": {"net_doping_per_cm3": [1e+18, 1e+19, 1e+20, 1e+21], "seebeck_coefficient_microvolt_per_K": {"300 K": [16, 16, 16, 13], "600 K": [25, 25, 26, 24], "900 K": [28, 28, 29, 30]}, "seebeck_coefficient_with_scattering_by_density_of_states_microvolt_per_K": {"300 K": [0, 1, 3, 6], "600 K": [-28, -28, -24, -1], "900 K": [-44, -44, -42, -21]}, "seebeck_coefficient_by_axis_microvolt_per_K": {"best conducting": {"300 K": [22, 22, 22, 18], "600 K": [36, 36, 36, 33], "900 K": [41, 41, 42, 42]}, "second": {"300 K": [16, 15, 15, 12], "600 K": [25, 25, 25, 23], "900 K": [28, 28, 29, 30]}, "third": {"300 K": [-1, -1, -2, -4], "600 K": [-4, -4, -5, -8], "900 K": [-8, -8, -9, -12]}}, "conductivity_over_relaxation_time_1e18_per_ohm_m_s": {"300 K": [79, 79, 80, 94], "600 K": [79, 79, 80, 93], "900 K": [80, 80, 81, 92]}, "conductivity_over_relaxation_time_by_axis_1e18_per_ohm_m_s": {"best conducting": {"300 K": [140, 140, 140, 170], "600 K": [140, 140, 140, 170], "900 K": [140, 140, 140, 170]}, "second": {"300 K": [52, 52, 53, 61], "600 K": [52, 52, 52, 61], "900 K": [52, 52, 53, 60]}, "third": {"300 K": [49, 49, 48, 47], "600 K": [49, 49, 49, 47], "900 K": [50, 50, 49, 47]}}, "undoped_seebeck_coefficient_microvolt_per_K": {"300 K": 16, "600 K": 25, "900 K": 28}, "undoped_seebeck_coefficient_with_scattering_by_density_of_states_microvolt_per_K": {"300 K": 0, "600 K": -28, "900 K": -44}, "undoped_seebeck_coefficient_by_axis_microvolt_per_K": {"best conducting": {"300 K": 22, "600 K": 36, "900 K": 41}, "second": {"300 K": 16, "600 K": 25, "900 K": 28}, "third": {"300 K": -1, "600 K": -4, "900 K": -8}}, "undoped_conductivity_over_relaxation_time_1e18_per_ohm_m_s": {"300 K": 79, "600 K": 79, "900 K": 80}, "undoped_conductivity_over_relaxation_time_by_axis_1e18_per_ohm_m_s": {"best conducting": {"300 K": 140, "600 K": 140, "900 K": 140}, "second": {"300 K": 52, "600 K": 52, "900 K": 52}, "third": {"300 K": 49, "600 K": 49, "900 K": 50}}, "undoped_carriers_of_each_sign_per_cm3": {"300 K": 8.8e+20, "600 K": 9.1e+20, "900 K": 9.7e+20}, "fermi_level_below_the_valence_band_top_eV": {"300 K": [0.15, 0.15, 0.16, 0.24], "600 K": [0.15, 0.15, 0.16, 0.24], "900 K": [0.13, 0.14, 0.14, 0.23]}, "conductivity_mass_in_electron_masses": {"300 K": [0.81, 0.81, 0.81, 0.89], "600 K": [0.85, 0.85, 0.85, 0.93], "900 K": [0.91, 0.91, 0.91, 0.98]}, "seebeck_mass_in_electron_masses": {"300 K": [1.9, 1.9, 1.8, 1.6], "600 K": [1.8, 1.8, 1.7, 1.6], "900 K": [1.7, 1.7, 1.6, 1.5]}, "highest_power_factor_over_relaxation_time_1e10_W_per_m_K2_s": {"300 K": 2.0, "600 K": 5.6, "900 K": 8.6}, "doping_at_that_power_factor_per_cm3": {"300 K": 1e+17, "600 K": 5e+20, "900 K": 1e+21}, "seebeck_coefficient_at_that_power_factor_microvolt_per_K": {"300 K": 16, "600 K": 25, "900 K": 31}, "overlap_of_these_bands_eV": 0.97}, "structure": {"cell": {"a": 8.132, "b": 3.008, "c": 7.054, "beta": 119.44}, "sites": [["Cr", "4i", 0.1578, 0, 0.2047], ["P", "4i", 0.1447, 0, 0.5289], ["P", "4i", 0.3985, 0, 0.0963]], "relaxed_in": "r²SCAN", "starting_structure": "a measured one from the Crystallography Open Database"}, "ground_state": {"method": "r²SCAN", "program": "dft", "energy_above_hull_meV_per_atom": 79, "magnetic_order": "none"}, "notes_on_the_results": {"notes": ["The bands are r²SCAN's, corrected by a fit to HSE06's own levels at 102 k-points. Near the edges the fit misses a point that is left out of it by about 12 meV, on average.", "The bands have an overlap of 0.97 eV, against an overlap of 0.75 eV in r²SCAN with spin–orbit coupling. A narrow gap or an overlap can change much with the method, and these results with it.", "Within 0.3 eV of their top, the valence bands have maxima at the zone-boundary point k = (0.5, 0.5, 0) (2 valleys). Here k is in the reciprocal axes of the conventional cell. Valleys with a barrier of under 15 meV between them count as one.", "BoltzTraP2 interpolated the bands from 659 k-points that symmetry leaves distinct, and misses further points in and around the overlap by about 4 meV.", "If the real crystal has a gap, even HSE06 may leave it too narrow or closed, since the structure was relaxed without one, which can move the bonds that set it.", "The undoped crystal's own electrons and holes change the coefficient by 10 μV/K or more up to 10²¹ per cm³ at 300 K, up to 10²¹ at 600 K and up to 10²¹ at 900 K, and the second set's often at heavier doping and lower temperature too. Those values hang on the overlap, and on giving electrons and holes the same relaxation time.", "The undoped values hang on the overlap, and the coefficient above all on the assumption that electrons and holes have the same relaxation time. At 600 and 900 K the two sets disagree even in its sign, so the bands alone don't settle it.", "The highest power factor is sought among the dopings of 10¹⁷ to 10²¹ per cm³ that give the coefficient the carriers' own sign, and leave the Fermi level within 0.5 eV of the overlap. At 300 K it is still rising at one of those limits. At 300, 600 and 900 K its coefficient is under 100 μV/K in size, so the carriers' own conduction of heat would leave a poor thermoelectric.", "The remaining notes are on the crystal's structure and ground state.", "Another structure of this formula, one built by analogy with a form of CrSb₂, in space group Pnnm, lies 68 meV per atom below the crystal."]}, "run_times": {"this_property": ["r²SCAN+SOC single point with band energies, 8 runs (6 atoms, 800 k-points): from 14 s (bands at 108 k-points) to 20 s (bands at 132 k-points) on 16 vCPUs (AMD EPYC), summing to 2.2 min.", "Gaussian-process model of a hybrid's correction to the bands, 4 runs: 1 to 2 s each on 4 vCPUs (AMD EPYC), summing to 6 s.", "HSE06+SOC single point with band energies, 3 runs (6 atoms, 108 k-points, light settings): from 35 s to 42 s (both of those: bands at 20 k-points) on 16 vCPUs (AMD EPYC), summing to 2.0 min.", "BoltzTraP2, band interpolation and Boltzmann transport (6 atoms, 7 bands, 659 irreducible k-points): 11 s on 4 vCPUs (AMD EPYC).", "BoltzTraP2, band interpolation and search for valleys (6 atoms, 7 bands, 659 irreducible k-points): 9 s on 4 vCPUs (AMD EPYC).", "Together these used 68 vCPU-minutes."]}}